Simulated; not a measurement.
{"reaction": "AlF3(thf) → AlF3 + THF", "what": "Loss of thf from trifluoro(tetrahydrofuran)aluminium as a neutral molecule, in the gas", "ligands": {"thf": "tetrahydrofuran"}, "about": "Each species is calculated as one uncharged molecule in vacuum, in its lowest form found, whatever its form in a real solid, liquid or vapour. Molecules are chosen to fill series, and some have never been made.", "series": ["Loss of thf from MF3(thf) as a neutral molecule, in the gas", "Loss of L from AlF3L as a neutral molecule, in the gas", "Loss of thf from Al(thf)Z3 as a neutral molecule, in the gas"], "method": {"program": "The DFT code, in Gaussian basis sets, with all electrons and scalar relativity (X2C).", "structures": "Shapes, conformers and spins were searched with the learned potential OrbMol-v2. The lowest few of each spin were then relaxed in PBE0-D3(BJ), which also gave the harmonic vibrations. That used x2c-TZVPPall on C and H, and the energies' basis on other atoms.", "energies": "Single points on those structures, each with a search for lower electronic states, in x2c-TZVPPall (quadruple zeta from K on) with added diffuse functions, and with no counterpoise correction. Open shells are unrestricted, and so is a singlet where that lowers it. Each species has the spin that is lowest in ωB97M-V, which is the main method. ωB97M(2) is a double hybrid.", "CCSD(T)": "On restricted Hartree–Fock orbitals, in x2c-TZVPPall, plus MP2's change on going to x2c-QZVPPall with added diffuse functions. Hf to Hg instead have cc-pwCVTZ-PP and cc-pwCVQZ-PP, with core potentials. The valence is correlated, with any shells just under it, and the rest is frozen. It isn't extrapolated to a complete basis.", "thermal_terms": "An ideal gas at 1 bar, of rigid rotors with PBE0-D3(BJ)'s unscaled harmonic vibrations. The entropy of modes under about 100 cm⁻¹ is damped by Grimme's formula. Only one conformer counts, so entropies and free energies of floppy molecules are rough. All the methods share these terms, and the spin–orbit shift.", "charges_and_bond_orders": "Intrinsic charges and spin populations come from the DFT code's own form of intrinsic atomic orbitals, and bond orders are Wiberg–Mayer indices in similar orbitals.", "spin_orbit_coupling": "Only degenerate radicals' first-order lowering is counted, from their PBE0 orbitals, or for a free atom from the DFT code's built-in PBE atom."}, "check_against_measurements": "On 25 measured binding enthalpies of neutral ligands (mostly CO on transition metals, and amines and ethers on group 13), ωB97M-V is off by a mean of 13 kJ/mol (12%), and misses the marks that were set beforehand. Its changes between like molecules are 52% off, and 23 of the 27 clear ones have the right sign. The other methods' mean errors are PBE0-D3(BJ) 14% (a miss), r²SCAN-D4 17% (a miss), ωB97M(2) 27% (a miss), CCSD(T) 9.9% on 18. CCSD(T)'s leaves out 2 cases with a free Cu atom or opposed spins, withheld by a rule made after this check showed that such values can be far off.", "check_of_the_search": "Of 139 random reactions that were searched again, with 2.5 times the effort and other random starts, 0 of 263 species and 2 of 32 saddles came out over 4 kJ/mol lower. The largest fall in a barrier was 41 kJ/mol (13%). The reaction enthalpies moved by a mean of 0.1 kJ/mol (0.04%). That leaves out 1 whose repeat hadn't ended.", "products_less_reactants": {"enthalpy_at_298_K_kJ_per_mol": {"ωB97M-V": 161.2, "PBE0-D3(BJ)": 157.0, "r²SCAN-D4": 163.4, "ωB97M(2)": 159.5, "CCSD(T)": 160.9}, "agreement": "The 5 values agree on its sign. They span 6 kJ/mol, or 4% of ωB97M-V's.", "its_parts_kJ_per_mol": {"ωB97M-V electronic energy": 168.9, "spin–orbit shift": 0.0, "PBE0-D3(BJ) zero-point energy": -7.5, "heating to 298 K": -0.3}, "PBE0-D3(BJ)_entropy_at_298_K_J_per_mol_K": 148, "ωB97M-V_Gibbs_energy_at_1_bar_kJ_per_mol": {"298 K": 117, "500 K": 85, "700 K": 55}, "D3(BJ)_dispersion's_part_of_PBE0's_value_kJ_per_mol": 11.3}, "the_broken_bond_in_PBE0-D3(BJ)": {"ligand": "thf", "distances_Å": {"Al–O": 1.881}, "bond_order": 0.38, "relaxed_force_constant_N_per_m": 166, "ligand's_intrinsic_charge_e": 0.25, "ligand's_Bader_charge_e": 0.04, "electronic_energy_to_part_the_unrelaxed_fragments_kJ_per_mol": 202, "their_relaxation_afterwards_kJ_per_mol": {"the rest": -32, "the ligand": -6}}, "ceilings_on_the_rate": {"method": "A rough ceiling, as no path was searched: the equilibrium constant, times the rate at which the two products would rejoin if every collision of hard spheres 5 Å across did so, and at most kT/h. A barrier to rejoining, a change of spin or the need to line up makes the real rate lower, perhaps by powers of ten. It's the forward rate alone, in the high-pressure limit, so a small molecule at a reactor's pressure can be far slower, and a surface far faster. The rates aren't checked against measurements, and an error of 10 kJ/mol changes one 8-fold at 300 °C. The methods share their entropies, whose error can be tenfold too, and isn't in the spread.", "200 °C": {"log10_of_the_rate_per_s": {"ωB97M-V": -0.1, "PBE0-D3(BJ)": 0.4, "r²SCAN-D4": -0.4, "ωB97M(2)": 0.1, "CCSD(T)": -0.1}, "spread_across_methods_in_powers_of_ten": 0.7, "in_ωB97M-V": {"set_by": "the products' parting", "ΔH_kJ_per_mol": 159, "log10_of_the_prefactor_of_exp(−ΔH/RT)_per_s": 17.4}}, "300 °C": {"log10_of_the_rate_per_s": {"ωB97M-V": 3.0, "PBE0-D3(BJ)": 3.4, "r²SCAN-D4": 2.8, "ωB97M(2)": 3.1, "CCSD(T)": 3.0}, "spread_across_methods_in_powers_of_ten": 0.6, "in_ωB97M-V": {"set_by": "the products' parting", "ΔH_kJ_per_mol": 157, "log10_of_the_prefactor_of_exp(−ΔH/RT)_per_s": 17.3}}, "400 °C": {"log10_of_the_rate_per_s": {"ωB97M-V": 5.1, "PBE0-D3(BJ)": 5.5, "r²SCAN-D4": 5.0, "ωB97M(2)": 5.3, "CCSD(T)": 5.2}, "spread_across_methods_in_powers_of_ten": 0.5, "in_ωB97M-V": {"set_by": "the products' parting", "ΔH_kJ_per_mol": 155, "log10_of_the_prefactor_of_exp(−ΔH/RT)_per_s": 17.2}}}, "species": [{"species": "AlF3(thf)", "name": "trifluoro(tetrahydrofuran)aluminium", "formula": "C4H8AlF3O", "spin": "singlet", "starts_relaxed": {"by the learned potential": 32, "by DFT, until clearly higher": 3}, "in_PBE0-D3(BJ)": {"bonds_to_the_centre": [{"ligand": "F", "count": 3, "distances_Å": {"Al–F": 1.654}, "bond_order": 0.61, "relaxed_force_constant_N_per_m": 434, "ligand's_intrinsic_charge_e": -0.63}, {"ligand": "thf", "count": 1, "distances_Å": {"Al–O": 1.881}, "bond_order": 0.38, "relaxed_force_constant_N_per_m": 166, "ligand's_intrinsic_charge_e": 0.25}], "angles_degrees": {"F–Al–F": [115, 119], "F–Al–O": [101]}, "centre's_charge_e": {"intrinsic": 1.64, "Bader": 2.58}, "dipole_moment_D": 7.31, "highest_filled_level_eV": -9.46, "orbital_gap_eV": 8.86, "zero_point_energy_kJ_per_mol": 335.1, "entropy_at_298_K_J_per_mol_K": 426, "strongest_harmonic_infrared_bands_[cm⁻¹,km/mol]": [[408, 143], [864, 169], [887, 138], [913, 85], [1058, 106]], "atoms_Å": "Al 0.000 0.000 0.000; F -0.199 -1.544 -0.560; F -0.558 1.190 -1.013; F 1.369 0.378 0.848; C -3.526 0.689 1.693; C -2.693 1.192 2.866; C -1.293 1.186 2.296; O -1.289 0.063 1.369; C -2.647 -0.393 1.110; H -3.679 1.486 0.963; H -4.500 0.304 1.992; H -2.765 0.506 3.712; H -2.985 2.185 3.205; H -1.076 2.091 1.724; H -0.499 1.009 3.017; H -2.754 -0.533 0.035; H -2.764 -1.352 1.615"}}, {"species": "AlF3", "name": "aluminium trifluoride", "formula": "AlF3", "spin": "singlet", "starts_relaxed": {"by the learned potential": 16, "by DFT, until clearly higher": 3}, "in_PBE0-D3(BJ)": {"bonds_to_the_centre": [{"ligand": "F", "count": 3, "distances_Å": {"Al–F": 1.629}, "bond_order": 0.67, "relaxed_force_constant_N_per_m": 509, "ligand's_intrinsic_charge_e": -0.6}], "angles_degrees": {"F–Al–F": [120]}, "centre's_charge_e": {"intrinsic": 1.81, "Bader": 2.57}, "dipole_moment_D": 0.0, "highest_filled_level_eV": -11.77, "orbital_gap_eV": 10.07, "zero_point_energy_kJ_per_mol": 20.3, "entropy_at_298_K_J_per_mol_K": 278, "strongest_harmonic_infrared_bands_[cm⁻¹,km/mol]": [[246, 67], [298, 140], [957, 382]], "atoms_Å": "Al 0.000 0.000 0.000; F 0.322 0.973 -1.266; F 1.155 -0.307 1.106; F -1.477 -0.667 0.160"}}, {"species": "THF", "name": "tetrahydrofuran", "formula": "C4H8O", "smiles": "C1CCOC1", "spin": "singlet"}], "run_times": ["search over shapes, conformers and spins, with the learned potential OrbMol-v2, 3 runs (4 to 17 atoms): 16 to 52 s each on 4 vCPUs (AMD EPYC, Intel Xeon).", "PBE0-D3(BJ) relaxations and vibrations, in the DFT code (17 atoms): 186 s on 8 vCPUs (AMD EPYC).", "single points in four functionals, with PBE0's charges and bond orders, in the DFT code (17 atoms): 96 s on 8 vCPUs (AMD EPYC).", "PBE0-D3(BJ) relaxations and vibrations, in the DFT code, 2 runs (4 to 13 atoms): 22 to 30 s each on 4 vCPUs (AMD EPYC).", "single points in four functionals, with PBE0's charges and bond orders, in the DFT code, 2 runs (4 to 13 atoms): 12 to 46 s each on 4 vCPUs (AMD EPYC).", "CCSD(T) in a triple-zeta basis, and MP2 in a quadruple-zeta one, in the DFT code, 2 runs (13 to 17 atoms): 18 to 313 s each on 16 vCPUs (AMD EPYC).", "CCSD(T) in a triple-zeta basis, and MP2 in a quadruple-zeta one, in the DFT code (4 atoms): 7 s on 4 vCPUs (AMD EPYC).", "PBE0-D3(BJ) single points of the two unrelaxed fragments, in the DFT code (4 atoms): 8 s on 4 vCPUs (AMD EPYC)."]}